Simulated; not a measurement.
{"formula": "Rb2PuI4Cl2", "space_group": "C2/m", "property": "orbital make-up of the electronic states", "method": {"name": "r²SCAN+U (U = 1 eV on Pu), with Löwdin's projections of the states", "program": "dft", "known_error": "We haven't tested it with a U on an f shell, and without a U another choice of orbitals often changes a share by 10 to 60% of itself, and typically moves a centre by 0.1 eV, or by 0.3 for an early metal's d and 0.7 for a metal's p."}, "notes": ["The DFT code projects the states on free atoms' orbitals, made orthogonal by Löwdin's method, and our own script averages over energy, so counts and shares are approximate.", "A shell's centre is the mean energy of the middle 80% of its filled states, over all its element's atoms, and its marks are the means around their 10% and 90% points. Its count includes its share of the bonds, so a formally empty shell has one too.", "Energies are from the valence-band top, and states are counted down to −12 eV, or −17 for Rb 4p, Pu 6d, I 5p and Cl 3p. A shell may have gaps between its marks, so its centre is a mean and needn't be a level. Weight in a distant band can pull a mark far out, and the centre too.", "The U lowers the filled states of the shell that it acts on and raises the empty ones, so these figures depend on its size.", "In reality the 5f states of Pu are much changed by spin–orbit coupling and by correlation, which are left out, so their figures are only a rough guide.", "The shares of the highest filled and the lowest empty state are means over any states that are degenerate with them. Those within 0.3 eV can differ, since a flatter band nearby can outweigh that state.", "The rest of the states lies in shells that aren't named, such as most elements' outer s, or in no orbital, as between the atoms. Most metals' empty p shells aren't projected on, so their neighbours' counts and shares take in part of that weight.", "The d shell of Pu is wide enough to take in part of the neighbours' states, so its weight in the filled states can be too high.", "These states are calculated without spin–orbit coupling, which would split I 5p and Rb 4p.", "The remaining notes are on the crystal's structure and ground state.", "r²SCAN+U can choose the wrong magnetic order, or give one to a crystal that really has none."], "caution": "The crystal's structure or ground state is in some doubt; see the notes after the results.", "values": {"filled_shells": {"Rb 4p": {"electrons_per_atom": 6.0, "centre_eV": -10.07, "lower_mark_eV": -10.1, "upper_mark_eV": -10.0}, "Pu 6d": {"electrons_per_atom": 2.4, "centre_eV": null, "lower_mark_eV": null, "upper_mark_eV": -1.2}, "Pu 5f": {"electrons_per_atom": 5.0, "centre_eV": -2.03, "lower_mark_eV": -2.8, "upper_mark_eV": -0.6}, "I 5p": {"electrons_per_atom": 5.3, "centre_eV": -1.1, "lower_mark_eV": -2.3, "upper_mark_eV": -0.3}, "Cl 3p": {"electrons_per_atom": 5.4, "centre_eV": -2.28, "lower_mark_eV": -3.3, "upper_mark_eV": -1.0}}, "shares_within_0.3_eV_of_the_valence_band_top_percent": {"I 5p": 92, "Pu 5f": 3, "Cl 3p": 3, "Pu 6d": 1, "the rest": 1}, "shares_within_0.3_eV_of_the_conduction_band_bottom_percent": {"Pu 5f": 78, "I 5p": 15, "Cl 3p": 5, "the rest": 2}, "shares_of_the_highest_filled_state_percent": {"I 5p": 96, "Pu 5f": 4, "the rest": 1}, "shares_of_the_lowest_empty_state_percent": {"Pu 5f": 90, "I 5p": 7, "Cl 3p": 2, "the rest": 1}}, "structure": {"cell": {"a": 13.287, "b": 8.257, "c": 6.798, "beta": 100.33}, "sites": [["Rb", "4i", 0.3389, 0, 0.7081], ["Pu", "2a", 0, 0, 0], ["I", "8j", 0.1025, 0.2561, 0.7897], ["Cl", "4i", 0.1513, 0, 0.2984]], "relaxed_in": "r²SCAN+U (U = 1 eV on Pu)", "starting_structure": "a calculated one from the Alexandria database"}, "ground_state": {"method": "r²SCAN+U", "program": "dft", "energy_above_hull_meV_per_atom": 69, "magnetic_order": "antiferromagnetic"}, "notes_on_the_results": {"notes": ["Part of Pu 6d lies far down, among the s bands, which pull its lower mark down to −12.7 eV, and can pull its centre too, which comes out at −3.89 eV, so neither is given as a value.", "The highest energy at which Rb 4p holds most of the states is −9.97 eV, and the next band begins 6.40 eV above that.", "The remaining notes are on the crystal's structure and ground state.", "The ground state's moments on plutonium are the spins alone, without the orbital moments that spin–orbit coupling brings. The real moments on plutonium, and their order, may be quite different, or they may vanish.", "The electrons with a U may settle in several states, and this is the lowest that a search found in this cell."]}, "run_times": {"this_property": ["r²SCAN+U single point with density of states (18 atoms, 60 k-points, 288-point k-mesh for the density of states, spin-polarised): 7.5 min on 16 vCPUs (Intel Xeon)."]}}